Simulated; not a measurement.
{"material": "amorphous Zr₀.₇Al₀.₃O₁.₈₅ on 4H-SiC", "family": "amorphous insulators on GaN and silicon carbide", "design": {"channel": "4H-SiC", "host": "Zr", "guest": "Al", "share": 0.3, "nitrogen": 0}, "what": "one cell of amorphous Zr₀.₇Al₀.₃O₁.₈₅", "formula": "Al12Zr28O74", "method": "Quenched from the melt with the learned potential PET-MAD, which also gave the vibrations, and relaxed with its cell in r²SCAN (our DFT code). The gap with vibrations is from one snapshot, so its difference from the gap at rest is noisy. A gap is at Γ. It passes over one filled level for every 20 anions, and up to as many empty ones that are spread over fewer than ten atoms. The optical permittivity is from r²SCAN in VASP.", "check_against_measurements": {"summary": "Barriers for holes were compared with 18 photoemission values from three groups, mostly of simple oxides on GaN. A change of insulator within one group's values was 0.63 eV off, against 1.03 eV for predicting no change, but among the metal oxides alone it was hardly better than predicting no change. Barriers for electrons failed the same check (1.6 eV off, no better than no change), and oxynitrides, the interface's own dipole and the other properties are unchecked.", "properties": {"barrier for holes": {"bar": "missed, with an error in a change of 0.63 eV, where 0.5 was allowed and predicting no change gives 1.03", "least_change_taken_as_resolved": "0.65 eV"}}, "failed": {"barrier for electrons": "an error in a change of 1.63 eV, against a bar of 0.50 and 1.60 for predicting no change"}}, "known_limit": "Against 12 measured cases on GaN and SiC, ten of this method's conduction edges were within about 0.8 eV, as often high as low. MgO's was about 3 eV too low, and that of an oxide of Al and Ti 1.5 eV too high. So a change in the barrier for electrons between insulators was no better than predicting none.", "caveats": ["By our own rule, a cell is partly crystallised if its cations' strongest Bragg peak is over half a perfect crystal's. Glassy ones have 0.15 to 0.4 of it, and some lie between.", "The hybrid's gaps of these glasses can miss those of real films by about 2 eV either way. Silica's is 9.9 eV against a measured 8.9 (Afanas'ev and Stesmans, 2000), and MgO's barriers on GaN are 2.3 eV for holes and 0.1 for electrons, against a measured 1.2 and 2.8 (Supardan and colleagues, 2019)."], "quench_ps": 14.1, "partly_crystallised": false, "density_g_cm3": 4.556, "optical_permittivity_zz": 3.918, "gap_ev": {"r2scan": 4.471, "hse06": 5.556, "dielectric_dependent_pbe0": 6.374, "dielectric_dependent_pbe0_with_vibrations": 6.124}, "cations": {"Al": {"anions_around": 4.417, "median_bond_angstrom": 1.8}, "Zr": {"anions_around": 6.464, "median_bond_angstrom": 2.133}}, "largest_force_left_ev_angstrom": 0.021, "structure_from_learned_potential": {"lattice_angstrom": [[11.45, 0.0, 0.0], [0.0, 11.45, 0.0], [0.0, 0.0, 11.45]], "sites_fractional": [["O", 0.637, 0.5885, 0.5292], ["Al", 0.1113, 0.7781, 0.0163], ["O", 0.0824, 0.0346, 0.7297], ["O", 0.3563, 0.1412, 0.0863], ["Zr", 0.9462, 0.6112, 0.1196], ["O", 0.6968, 0.7769, 0.6381], ["Zr", 0.6655, 0.6329, 0.7293], ["O", 0.749, 0.7178, 0.8698], ["Zr", 0.0351, 0.3064, 0.9881], ["O", 0.2008, 0.0834, 0.2969], ["O", 0.0629, 0.1211, 0.506], ["Zr", 0.7507, 0.1804, 0.069], ["O", 0.3348, 0.411, 0.6131], ["Zr", 0.2065, 0.0577, 0.121], ["O", 0.9024, 0.8742, 0.5294], ["O", 0.589, 0.3834, 0.4262], ["Zr", 0.1697, 0.28, 0.2976], ["Zr", 0.497, 0.4678, 0.5591], ["O", 0.1325, 0.5128, 0.6532], ["Zr", 0.3862, 0.3237, 0.0416], ["O", 0.2604, 0.9884, 0.5327], ["O", 0.9972, 0.251, 0.3201], ["O", 0.125, 0.2053, 0.1157], ["O", 0.1543, 0.8765, 0.1272], ["O", 0.5908, 0.3459, 0.6519], ["Zr", 0.5917, 0.3206, 0.8292], ["O", 0.7468, 0.35, 0.1671], ["O", 0.7387, 0.301, 0.9357], ["Zr", 0.9464, 0.4822, 0.6768], ["O", 0.8834, 0.0799, 0.6572], ["O", 0.8889, 0.8898, 0.784], ["Zr", 0.0247, 0.1997, 0.7221], ["O", 0.6389, 0.5187, 0.2604], ["O", 0.9724, 0.1821, 0.8884], ["O", 0.3932, 0.5544, 0.43], ["O", 0.5598, 0.383, 0.0689], ["O", 0.4764, 0.8421, 0.5675], ["Al", 0.8987, 0.7493, 0.8478], ["Zr", 0.3092, 0.1646, 0.568], ["O", 0.1136, 0.4074, 0.4258], ["O", 0.2085, 0.2339, 0.7024], ["Zr", 0.4469, 0.5775, 0.8963], ["Zr", 0.2383, 0.402, 0.7802], ["O", 0.181, 0.4195, 0.1892], ["Al", 0.9719, 0.9356, 0.6574], ["Al", 0.4739, 0.8653, 0.7288], ["Zr", 0.6401, 0.6962, 0.2005], ["O", 0.3004, 0.657, 0.2268], ["O", 0.5081, 0.2043, 0.9345], ["O", 0.9329, 0.3081, 0.6091], ["O", 0.7756, 0.6138, 0.1004], ["Al", 0.6166, 0.2019, 0.5956], ["O", 0.9073, 0.2292, 0.1134], ["O", 0.4091, 0.3257, 0.2198], ["Zr", 0.6211, 0.8216, 0.9637], ["Al", 0.7064, 0.0706, 0.3544], ["O", 0.5096, 0.7408, 0.829], ["O", 0.9668, 0.7409, 0.2468], ["O", 0.8121, 0.3388, 0.3862], ["Al", 0.8855, 0.3313, 0.2439], ["Al", 0.3151, 0.8312, 0.5456], ["O", 0.2391, 0.0163, 0.9443], ["Zr", 0.1642, 0.6853, 0.7237], ["Zr", 0.2323, 0.5167, 0.502], ["O", 0.4197, 0.3917, 0.8533], ["O", 0.666, 0.1673, 0.7397], ["O", 0.6081, 0.9324, 0.7977], ["O", 0.3571, 0.5097, 0.0402], ["O", 0.962, 0.7472, 0.9896], ["O", 0.6973, 0.8362, 0.122], ["O", 0.5256, 0.7371, 0.3319], ["O", 0.4753, 0.1554, 0.5716], ["Zr", 0.5765, 0.3397, 0.2536], ["Al", 0.2467, 0.5466, 0.1374], ["O", 0.7862, 0.5062, 0.7224], ["O", 0.549, 0.671, 0.0429], ["O", 0.2968, 0.8044, 0.3906], ["O", 0.0472, 0.3771, 0.805], ["O", 0.2514, 0.6804, 0.5663], ["Zr", 0.74, 0.5081, 0.4088], ["O", 0.8615, 0.05, 0.3441], ["Al", 0.1454, 0.0181, 0.4263], ["Al", 0.3861, 0.685, 0.346], ["O", 0.3889, 0.0047, 0.7681], ["Zr", 0.1482, 0.7648, 0.2816], ["O", 0.486, 0.9216, 0.0161], ["Zr", 0.4205, 0.0519, 0.9384], ["O", 0.6204, 0.5005, 0.8826], ["O", 0.1166, 0.622, 0.384], ["O", 0.0978, 0.8374, 0.6638], ["O", 0.2781, 0.5756, 0.8231], ["Zr", 0.6291, 0.7846, 0.4816], ["O", 0.218, 0.331, 0.9462], ["O", 0.9062, 0.534, 0.5024], ["Zr", 0.7583, 0.0238, 0.7902], ["O", 0.9281, 0.4877, 0.2612], ["O", 0.1292, 0.641, 0.0929], ["O", 0.7497, 0.0412, 0.9625], ["O", 0.711, 0.1531, 0.4859], ["Zr", 0.8812, 0.8661, 0.3674], ["O", 0.6862, 0.9224, 0.3887], ["O", 0.2854, 0.2552, 0.4296], ["Al", 0.0091, 0.5142, 0.3894], ["O", 0.925, 0.4546, 0.0218], ["O", 0.5009, 0.5636, 0.7067], ["Zr", 0.9015, 0.1922, 0.4695], ["O", 0.9832, 0.6461, 0.7647], ["O", 0.7575, 0.703, 0.3612], ["O", 0.1731, 0.7927, 0.881], ["Zr", 0.2144, 0.9404, 0.7846], ["O", 0.6528, 0.1552, 0.2325], ["O", 0.318, 0.8152, 0.7083], ["Zr", 0.7226, 0.4614, 0.0277], ["O", 0.0697, 0.8979, 0.3714]]}, "structure_after_r2scan": {"lattice_angstrom": [[11.794, 0.069, -0.168], [0.069, 11.089, 0.129], [-0.168, 0.129, 11.325]], "sites_fractional": [["O", 0.6086, 0.5985, 0.5246], ["Al", 0.1057, 0.782, 0.0085], ["O", 0.0644, 0.0221, 0.7597], ["O", 0.3523, 0.1546, 0.0884], ["Zr", 0.9448, 0.6113, 0.1089], ["O", 0.6847, 0.7753, 0.6459], ["Zr", 0.6525, 0.6155, 0.7176], ["O", 0.7514, 0.6812, 0.8725], ["Zr", 0.0145, 0.3139, 0.9783], ["O", 0.1876, 0.0771, 0.294], ["O", 0.0558, 0.1158, 0.5188], ["Zr", 0.741, 0.1815, 0.0551], ["O", 0.3307, 0.3896, 0.6049], ["Zr", 0.2006, 0.0659, 0.1149], ["O", 0.8999, 0.8558, 0.5389], ["O", 0.6067, 0.3645, 0.4574], ["Zr", 0.1552, 0.2763, 0.2972], ["Zr", 0.486, 0.4627, 0.5535], ["O", 0.1307, 0.5133, 0.6467], ["Zr", 0.3857, 0.3427, 0.0902], ["O", 0.2596, 0.9969, 0.5483], ["O", 0.9878, 0.2411, 0.3208], ["O", 0.1147, 0.2147, 0.1147], ["O", 0.1383, 0.8845, 0.1215], ["O", 0.5899, 0.3647, 0.6685], ["Zr", 0.5841, 0.3049, 0.8373], ["O", 0.7497, 0.3653, 0.1561], ["O", 0.7329, 0.3182, 0.9299], ["Zr", 0.9529, 0.4858, 0.6619], ["O", 0.8827, 0.0767, 0.6494], ["O", 0.8766, 0.8786, 0.7778], ["Zr", 0.0233, 0.1935, 0.7162], ["O", 0.6419, 0.52, 0.2923], ["O", 0.9588, 0.186, 0.8785], ["O", 0.3835, 0.5567, 0.4233], ["O", 0.556, 0.3906, 0.0757], ["O", 0.4714, 0.8519, 0.574], ["Al", 0.8901, 0.7351, 0.8425], ["Zr", 0.3218, 0.1802, 0.5769], ["O", 0.1142, 0.4029, 0.4241], ["O", 0.2078, 0.2149, 0.7169], ["Zr", 0.4409, 0.5693, 0.8858], ["Zr", 0.2306, 0.39, 0.7925], ["O", 0.2386, 0.4116, 0.1968], ["Al", 0.9685, 0.9293, 0.6619], ["Al", 0.4733, 0.8704, 0.7374], ["Zr", 0.648, 0.6971, 0.2169], ["O", 0.2979, 0.6818, 0.2167], ["O", 0.5608, 0.1661, 0.9589], ["O", 0.9287, 0.3099, 0.6003], ["O", 0.7824, 0.6084, 0.1335], ["Al", 0.6222, 0.2318, 0.577], ["O", 0.8993, 0.2343, 0.1025], ["O", 0.4463, 0.315, 0.2522], ["Zr", 0.6268, 0.8129, 0.963], ["Al", 0.7117, 0.0654, 0.3509], ["O", 0.5091, 0.7353, 0.8337], ["O", 0.9692, 0.7315, 0.2547], ["O", 0.809, 0.3499, 0.3723], ["Al", 0.8847, 0.3307, 0.2332], ["Al", 0.3152, 0.8357, 0.5509], ["O", 0.2481, 0.0179, 0.9465], ["Zr", 0.1633, 0.6889, 0.722], ["Zr", 0.2308, 0.5159, 0.5004], ["O", 0.4109, 0.3648, 0.8669], ["O", 0.6672, 0.1697, 0.7248], ["O", 0.6121, 0.9279, 0.805], ["O", 0.3597, 0.5275, 0.041], ["O", 0.9598, 0.7517, 0.9824], ["O", 0.6985, 0.8368, 0.1224], ["O", 0.5203, 0.7438, 0.3297], ["O", 0.4822, 0.1796, 0.564], ["Zr", 0.6099, 0.3413, 0.2681], ["Al", 0.2502, 0.5598, 0.136], ["O", 0.7829, 0.5162, 0.6495], ["O", 0.5806, 0.6454, 0.0471], ["O", 0.2957, 0.8163, 0.393], ["O", 0.0422, 0.3746, 0.7911], ["O", 0.253, 0.6823, 0.5688], ["Zr", 0.7478, 0.5144, 0.4456], ["O", 0.8612, 0.0396, 0.3492], ["Al", 0.1445, 0.0213, 0.4376], ["Al", 0.3823, 0.6966, 0.3414], ["O", 0.3979, 0.0158, 0.7771], ["Zr", 0.1449, 0.7778, 0.2815], ["O", 0.4872, 0.9041, 0.0165], ["Zr", 0.4286, 0.053, 0.9535], ["O", 0.6064, 0.4953, 0.8654], ["O", 0.1331, 0.6177, 0.3709], ["O", 0.1015, 0.8438, 0.6538], ["O", 0.2779, 0.5683, 0.8169], ["Zr", 0.6144, 0.7918, 0.4877], ["O", 0.1927, 0.3541, 0.9559], ["O", 0.924, 0.5417, 0.4808], ["Zr", 0.7582, 0.0245, 0.7835], ["O", 0.9735, 0.4653, 0.2316], ["O", 0.1257, 0.6391, 0.0878], ["O", 0.7679, 0.0387, 0.9564], ["O", 0.7139, 0.1531, 0.4795], ["Zr", 0.8822, 0.8539, 0.3761], ["O", 0.6845, 0.9163, 0.384], ["O", 0.2705, 0.2356, 0.4246], ["Al", 0.0197, 0.5173, 0.3696], ["O", 0.9136, 0.472, 0.9963], ["O", 0.4802, 0.5673, 0.6957], ["Zr", 0.8968, 0.1871, 0.4682], ["O", 0.9824, 0.6421, 0.7602], ["O", 0.7565, 0.6996, 0.3784], ["O", 0.1717, 0.7974, 0.877], ["Zr", 0.2191, 0.9545, 0.781], ["O", 0.669, 0.1553, 0.2261], ["O", 0.3191, 0.8199, 0.7156], ["Zr", 0.706, 0.4871, 0.0218], ["O", 0.0678, 0.8963, 0.3847]]}, "run_times": ["r²SCAN and HSE06 on the channel's crystal in our DFT code (8 atoms): 8 s on 16 vCPUs (Intel Xeon).", "melt, quench and vibrations of the glass with PET-MAD, 6 runs (114 atoms): 1,701 to 1,749 s each on 4 vCPUs (AMD EPYC).", "r²SCAN relaxation of the glass in our DFT code, 6 runs (114 atoms): 88 to 669 s each on 16 vCPUs (AMD EPYC).", "levels of the glass in our DFT code, once with HSE06 and twice with dielectric-dependent PBE0, 6 runs (114 atoms): 209 to 320 s each on 16 vCPUs (AMD EPYC).", "melt and quench of the insulator on the channel with PET-MAD, 10 runs (277 atoms): 839 to 2,415 s each on 16 vCPUs (AMD EPYC, Intel Xeon).", "r²SCAN relaxation of the stack in our DFT code, 10 runs (373 atoms): 201 to 491 s each on 16 vCPUs (AMD EPYC, Intel Xeon)."]}